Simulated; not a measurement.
{"formula": "MgCu2In2", "space_group": "Pmmn", "property": "Bader charges", "method": {"name": "r²SCAN, with Bader's analysis of the density", "program": "our DFT code", "known_error": "In our tests on over 100 crystals, our DFT code's and VASP's mean charges of an element differed by 0.01 e in the median, and by about 0.3 e at most, in perchlorates, where our DFT code's match a calculation with all the electrons."}, "notes": ["Sites are numbered by element in the order of the structure's list, and are given only where an element's atoms differ by 0.05 e or more.", "A Bader charge is not an oxidation state: in a salt it's usually smaller, and in an alloy it also counts how the atoms share the space.", "Our own script averages the atoms' charges, and gives any maximum of the density on a bond between two like atoms of a non-metal or metalloid to those atoms.", "Electrons between the atoms, as in an electride, count as an atom's unless the density has a maximum there."], "structure": {"origin_choice": 2, "cell": {"a": 4.436, "b": 4.454, "c": 9.293}, "sites": [["Mg", "2a", 0.25, 0.25, 0.1717], ["Cu", "2b", 0.25, 0.75, 0.0085], ["Cu", "2b", 0.25, 0.75, 0.3306], ["In", "2a", 0.25, 0.25, 0.5002], ["In", "2a", 0.25, 0.25, 0.8307]], "relaxed_in": "r²SCAN", "starting_structure": "a calculated one from the Alexandria database"}, "values": {"mean_charges_e": {"Mg": 1.57, "Cu": -0.76, "In": -0.02}, "charges_of_unlike_sites_e": {"In1": 0.11, "In2": -0.15}, "mean_basin_volumes_Å3": {"Mg": 6.4, "Cu": 19.0, "In": 23.8}}, "ground_state": {"method": "r²SCAN", "program": "our DFT code", "energy_above_hull_meV_per_atom": 10, "magnetic_order": "none"}, "notes_on_the_results": {"notes": ["The remaining notes are on the crystal's structure and ground state.", "The crystal lies 10 meV per atom above another structure of this formula, one built by analogy with a form of MgPd₂In₂, in space group P-3m1."]}, "run_times": {"this_property": ["Our DFT code, r²SCAN single point with Bader charges (10 atoms, 486 k-points): 45 s on 4 vCPUs (AMD EPYC)."]}}